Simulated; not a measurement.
{"formula": "P", "space_group": "P-1", "property": "point defect", "of": {"defect": "O on P's site", "site": ["P", "2i", 0.0379, 0.1029, 0.3457]}, "method": {"name": "r²SCAN+rVV10 supercell at one k-point, searched from several starting structures in PBEsol, corrected for its size, and set against HSE06's band edges", "program": "VASP 6.6.1, with our DFT code for the band edges and the permittivity, and pydefect 0.10.1 for the correction"}, "notes": ["O₂ is taken as no richer than at 1000 K and 1 bar, and all else is at 0 K.", "The remaining notes are on the crystal's structure and ground state.", "The gap in r²SCAN+rVV10 is typically 20 to 30% too narrow, by our tests."], "caution": "Some of these results are doubtful; see the notes after them.", "values": {"host_band_gap_eV": 2.34, "stable_charges": [1, 0, -1], "transition_levels": [{"charges": "+1/0", "above_valence_band_eV": 0.26, "below_conduction_band_eV": 2.08}, {"charges": "0/-1", "above_valence_band_eV": 1.5, "below_conduction_band_eV": 0.84}], "formation_energy_with_fermi_level_at_valence_band_top_eV": {"+1": 1.54, "0": 1.8, "-1": 3.3}, "formation_energy_with_fermi_level_in_mid_gap_eV": 1.8, "growth_for_these_energies": {"favours_the_defect": "most", "chemical_potentials_from_elements_at_0_K_eV": {"O": -3.03, "P": 0.0}, "in_equilibrium_with": ["solid P₂O₅ from the Materials Project"]}, "unpaired_electrons": {"+1": 0, "0": 1, "-1": 0}, "capture_of_a_carrier": {"charge_before": -1, "captures": "hole", "zero_phonon_line_eV": 1.5, "relaxation_energy_eV": 0.11, "mean_phonon_energy_meV": 32, "huang_rhys_factor": null, "classical_barrier_to_nonradiative_capture_eV": 4.22, "emission_peak_if_radiative_eV": 1.39, "emission_width_at_300_K_eV": 0.19}}, "structure": {"cell": {"a": 7.134, "b": 11.684, "c": 12.376, "alpha": 105.01, "beta": 107.13, "gamma": 96.34}, "sites": [["P", "2i", 0.0042, 0.4296, 0.3366], ["P", "2i", 0.0362, 0.9495, 0.4209], ["P", "2i", 0.0379, 0.1029, 0.3457], ["P", "2i", 0.0369, 0.4732, 0.7955], ["P", "2i", 0.0467, 0.9887, 0.8463], ["P", "2i", 0.0822, 0.4172, 0.0656], ["P", "2i", 0.1193, 0.8342, 0.9082], ["P", "2i", 0.181, 0.2699, 0.1344], ["P", "2i", 0.2305, 0.6585, 0.3328], ["P", "2i", 0.2344, 0.8273, 0.6478], ["P", "2i", 0.2422, 0.7243, 0.7733], ["P", "2i", 0.2506, 0.1858, 0.6565], ["P", "2i", 0.2574, 0.7756, 0.2233], ["P", "2i", 0.2898, 0.3689, 0.3291], ["P", "2i", 0.2981, 0.2406, 0.8481], ["P", "2i", 0.3635, 0.0808, 0.9054], ["P", "2i", 0.3842, 0.6705, 0.089], ["P", "2i", 0.4038, 0.499, 0.129], ["P", "2i", 0.4627, 0.5449, 0.3249], ["P", "2i", 0.4889, 0.9737, 0.7723], ["P", "2i", 0.489, 0.0825, 0.65]], "relaxed_in": "r²SCAN+rVV10", "starting_structure": "a calculated one from the Materials Project"}, "ground_state": {"method": "r²SCAN+rVV10", "program": "our DFT code", "energy_above_hull_meV_per_atom": 0, "magnetic_order": "none"}, "notes_on_the_results": {"notes": ["Charges from +1 to −1 were calculated, in a supercell of 84 atoms whose images lie 12.4 Å apart. There, at one mean-value k-point, away from Γ, VASP relaxed eleven defect structures with PBEsol, and then, with r²SCAN+rVV10, the best at each charge that the defect held. A relaxation stops, often at its first step in the second functional, once it is predicted to gain under 4 meV more in the first or 8 meV in the second, and that gain is counted. One that runs out of steps may have up to 50 meV left. The size correction (after Kumagai and Oba) uses a static permittivity of 6.2 to 10.4 by axis. Of three sites it is on the one that is lowest at a charge of +1, by 0.37 and 0.48 eV in PBEsol. Its other charges were started only there, and on another site its levels may differ. Of the 21 sites that P has, only three were calculated.", "Aligned by the mean electrostatic potential, HSE06's valence-band top lies 0.29 eV below r²SCAN+rVV10's, and its conduction-band bottom 0.22 eV above r²SCAN+rVV10's, whose gap is 1.84 eV with the supercell's settings. Unless it is said below, a deep level stays put while those edges move, so its depth changes by that edge's shift.", "At a charge of +1, it has 3 P at 1.81 to 1.89 Å, where P had 3 P at 2.21 Å, and lies 0.6 Å off the site. At a charge of 0, with one unpaired electron and 62% of the atoms' spin on one P, it has 2 P at 1.67 Å, where P had 3 P at 2.21 Å (of which 1 P is now 2.88 Å away), and lies 0.4 Å off the site. At a charge of −1, it has 2 P at 1.66 Å, where P had 3 P at 2.21 Å (of which 1 P is now 3.01 Å away), and lies 0.6 Å off the site.", "At a charge of −1 the defect can capture a hole from the valence-band top, which frees 1.50 eV. The atoms then move, by 2.9 amu^½ Å in mass-weighted distance, and give 0.11 eV to phonons, so the emission peaks at 1.39 eV. By the forces that set off that motion, the phonons' mean energy is 32 meV, and so the Huang–Rhys factor is 3.6. That makes the band 0.14 eV wide at half its height in the cold, and 0.19 eV at 300 K. The two states' parabolas cross 4.2 eV up, which is the classical barrier to capture without light. Any error in HSE06's gap passes into these energies. Stiff modes rule the phonons' mean energy, and far softer ones the atoms' motion, so that Huang–Rhys factor can't be trusted. In our tests in GaN, this method's emission peaks were 0.15 to 0.9 eV too low.", "The level (+1/0) lies inside r²SCAN's own valence band, and would leave the gap if it moved with that edge to HSE06's. Only the nearest neighbours are listed, so longer bonds may be left out."], "on_the_method": {"known_error": "Twenty donors' levels were 0.15 eV from measured ones on average, but the seven deeper than 0.1 eV were 0.4 off and the worst 1.4; formation energies were 0.5 eV off for Schottky and Frenkel pairs, nearly all in halides, and a like calculation of neutral oxygen vacancies was 0.8 eV off."}}, "run_times": {"this_property": ["Our DFT code, r²SCAN single point, 2 runs (42 atoms): 10 s (12 k-points) and 19 s (48 k-points) on 16 vCPUs (AMD EPYC).", "Our DFT code, r²SCAN single point with band energies, 4 runs (42 atoms, 12 k-points): from 16 s (bands at 15 k-points) to 51 s (bands at 74 k-points) on 16 vCPUs (AMD EPYC), summing to 2.4 min.", "Our DFT code, HSE06 single point with band energies (42 atoms, 6 k-points, bands at 8 k-points): 7.3 min on 32 vCPUs (AMD EPYC).", "Our DFT code, r²SCAN single point with band energies (42 atoms, 24 k-points, bands at 4 k-points): 14 s on 16 vCPUs (AMD EPYC).", "Our DFT code, r²SCAN DFPT Γ-point phonons, permittivity and Born charges with their ground state (42 atoms, 24 k-points, further k-points of its own for the field's response): 6.0 min on 16 vCPUs (AMD EPYC).", "pydefect, finite-size charge corrections, 11 runs: 2 to 4 s each on 4 vCPUs, summing to 37 s.", "Its runs, timed or not, include those on the perfect crystal, and any on an element, but not those behind its hull of competing phases."]}}